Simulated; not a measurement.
{"formula": "ScPTe", "space_group": "Pmm2", "property": "optical response and colour of a metal", "method": {"name": "r²SCAN+rVV10", "program": "dft", "known_error": "In our tests on 21 metals, its reflectance near 633 nm missed the measured one by 4 percentage points in the median, but by 19 to 28 in copper, TiN and AuAl₂, and in an earlier test by 38 in VN."}, "notes": ["The spectrum is that of independent particles, without local fields or spin–orbit coupling. The free electrons' damping isn't calculated, but taken as 0.1 eV. The transitions between bands are smeared by 0.1 eV, and their lifetimes, which would smooth peaks and dips, are left out.", "A reflectance is a flat surface's at normal incidence, and the colour is that of its mirror reflection in daylight. They and ε are means over polarisations. The film is free-standing and has that mean ε, and the sunlight is AM1.5G. The sphere is far smaller than the wavelength, and a value for a range is a mean over photon energy. The dip is the lowest clear local minimum from 390 to 750 nm, and its place is only rough.", "Local fields would change ε most for light polarised perpendicular to its layers.", "The lowest plasmon is taken as the first energy at which ε₁ rises through zero with an ε₂ under 2, or under 5 if that zero is sharp. The strongest peak of energy loss can lie far higher. Over 8 eV ε₁ often grazes zero, so the plasmon can be many eV wide, and another zero could have counted. Its energy hasn't been tested against measurement."], "structure": {"cell": {"a": 3.585, "b": 11.15, "c": 3.725}, "sites": [["Sc", "2g", 0, 0.1915, 0], ["P", "1a", 0, 0, 0.5127], ["P", "1c", 0.5, 0, 0.9091], ["Te", "2h", 0.5, 0.314, 0.5021]], "relaxed_in": "r²SCAN+rVV10", "starting_structure": "a calculated one from the Alexandria database"}, "values": {"unscreened_plasma_energy_of_free_electrons_eV": 2.17, "least_unscreened_plasma_energy_over_polarisations_eV": 0.25, "polarisation_of_plasmon_and_onset": "along a", "lowest_plasmon_eV": 16.94, "interband_onset_eV": null, "reflectance_percent": {"450 nm": 41, "550 nm": 39, "633 nm": 41, "650 nm": 41}, "permittivity_at_633_nm": {"ε1": 10, "ε2": 12}, "dip_in_reflectance": {"wavelength_nm": 420, "reflectance_percent": 39}, "interband_ε2": {"0.5 eV": 9.2, "0.75 eV": 10, "1 eV": 7.4, "1.25 eV": 8.1, "1.5 eV": 8.8, "2 eV": 12, "3 eV": 11, "5 eV": 8.4}, "colour_CIELAB": {"L*": 70, "a*": 0, "b*": -1, "C*": 1}, "sunlight_absorbed_by_an_opaque_piece_percent": 60, "daylight_through_a_10_nm_film_percent": 33, "width_of_hyperbolic_range_eV": 0.06, "absorption_of_a_small_sphere_in_water_um2_per_um3": {"400 to 700 nm": 10, "700 to 1350 nm": 3.5}, "mean_interband_ε2_from_800_to_2500_nm": 8.7}, "ground_state": {"method": "r²SCAN+rVV10", "program": "dft", "energy_above_hull_meV_per_atom": 118, "magnetic_order": "none"}, "notes_on_the_results": {"notes": ["The free electrons' plasma energy is 2.17 eV (3.3 along a, 0.3 along b and 1.7 along c). The plasmon is given for light polarised along a, where the crystal conducts best. That polarisation's ε₁ first rises through zero at 0.93 eV, but with an ε₂ of 15 that is too damped to count as a plasmon. The lowest zero that is sharp, or has little loss, is the plasmon at 16.94 eV.", "Up to 8 eV, the mean ε₂ of the transitions between bands has local peaks of 11 at 0.7 eV, 16 at 2.5 eV and 14 at 4.1 eV. For light polarised along a, the ε₂ of the transitions between bands is already over 1 at 0.3 eV, the lowest energy that is looked at, so no onset is given. A clear window, in which it stays under 1 just above the plasmon, is looked for only where the plasmon lies under 5 eV.", "At 633 nm, by axis, ε is 3.3 + 17i along a, 11 + 3.6i along b and 16 + 16i along c. Depending on the polarisation, it reflects 48% along a, 30% along b and 46% along c, a contrast of 18 points.", "The absorption of a small sphere of it in water has no strong, clear peak between 0.5 and 5 eV, but rises to 58 μm² per μm³ by 5 eV. The sphere's plasmon needs ε₁ near −3.5 and a small ε₂.", "From 0.3 eV, the lowest energy that is looked at, to 0.36 eV the crystal is hyperbolic: ε₁ is negative for one polarisation and positive for another, and in both larger in size than ε₂. The loss matters least at 0.30 eV, where ε is −71 + 54i along a, 12 + 2.8i along b and −9.4 + 11i along c. Its upper end is set by the negative ε₁, and just beyond it ε is −40 + 42i along a."]}, "run_times": {"this_property": ["r²SCAN+rVV10 single point with independent-particle optics (6 atoms, 420 k-points, 52 empty bands, k·p interpolation between the k-points): 26 min on 4 vCPUs (Intel Xeon)."]}}